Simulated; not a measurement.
{"formula": "La2InSbO7", "space_group": "Imma", "property": "electric field gradients and quadrupole couplings", "method": {"name": "r²SCAN", "program": "dft", "known_error": "In our tests on 74 crystals, 83 quadrupole couplings of various elements lay typically 10% from the measured ones, and within 25% four times in five, though small ones can be far off."}, "notes": ["The gradients are for atoms at rest. Vzz is the tensor's principal value of largest size. A coupling is the size of eQVzz/h, for the isotope's tabulated quadrupole moment Q (Stone, IAEA, INDC(NDS)-0833, 2021). A site's number counts its element's sites in the structure's order.", "Spin–orbit coupling is left out, which can move the gradients at and beside In and Sb. In our tests it moved some heavy elements' by next to nothing, and Bi's in Bi₂Se₃ by over half.", "The remaining notes are on the crystal's structure and ground state.", "The gap in r²SCAN is typically 20 to 30% too narrow, by our tests."], "caution": "Some of these results are doubtful; see the notes after them.", "structure": {"cell": {"a": 7.546, "b": 7.673, "c": 10.758}, "sites": [["La", "4a", 0, 0, 0], ["La", "4c", 0.25, 0.25, 0.25], ["In", "4d", 0.25, 0.25, 0.75], ["Sb", "4b", 0, 0, 0.5], ["O", "4e", 0, 0.25, 0.1271], ["O", "4e", 0, 0.25, 0.4366], ["O", "4e", 0, 0.25, 0.8459], ["O", "16j", 0.1932, 0.0311, 0.6232]], "relaxed_in": "r²SCAN", "starting_structure": "a guess, made by putting other elements into another crystal's structure, and relaxing or resizing it with learned potentials"}, "values": {"sites": {"La1": {"Vzz_1e21_V_per_m2": -14.0, "asymmetry": 0.73, "isotope": "139La", "quadrupole_coupling_size_MHz": 69.5, "highest_NQR_line_MHz": 14.0}, "La2": {"Vzz_1e21_V_per_m2": -18.3, "asymmetry": 0.61, "isotope": "139La", "quadrupole_coupling_size_MHz": 91.0, "highest_NQR_line_MHz": 18.7}, "In": {"Vzz_1e21_V_per_m2": -8.95, "asymmetry": 0.83, "isotope": "115In", "quadrupole_coupling_size_MHz": 167, "highest_NQR_line_MHz": 26.2}, "Sb": {"Vzz_1e21_V_per_m2": 12.1, "asymmetry": 0.28, "Vzz_axis": "along b", "isotope": "121Sb", "quadrupole_coupling_size_MHz": 159, "highest_NQR_line_MHz": 47.1}, "O1": {"Vzz_1e21_V_per_m2": 0.54, "asymmetry": 0.72, "isotope": "17O", "quadrupole_coupling_size_MHz": 0.335, "highest_NQR_line_MHz": 0.093}, "O2": {"Vzz_1e21_V_per_m2": 8.39, "asymmetry": 0.81, "isotope": "17O", "quadrupole_coupling_size_MHz": 5.19, "highest_NQR_line_MHz": 1.42}, "O3": {"Vzz_1e21_V_per_m2": -4.33, "asymmetry": 0.63, "isotope": "17O", "quadrupole_coupling_size_MHz": 2.68, "highest_NQR_line_MHz": 0.754}, "O4": {"Vzz_1e21_V_per_m2": 7.67, "asymmetry": 0.56, "isotope": "17O", "quadrupole_coupling_size_MHz": 4.74, "highest_NQR_line_MHz": 1.35}}}, "ground_state": {"method": "r²SCAN", "program": "dft", "energy_above_hull_meV_per_atom": 0, "magnetic_order": "none"}, "notes_on_the_results": {"notes": ["By Löwdin's projections, Sb's p orbital along the axis of Vzz holds 0.58 electrons, and the two across it 0.59 each on average. These counts move charge from anions to cations, so they compare only between sites with like neighbours, and to about 0.03 electron. In our tests an imbalance of under 0.2 electron followed the gradient poorly.", "Where the asymmetry is near 1, Vzz's sign and axis say little."]}, "run_times": {"this_property": ["r²SCAN single point with electric field gradients (22 atoms, 5×5×5 k-mesh): 27 s on 4 vCPUs (AMD EPYC).", "r²SCAN single point (22 atoms, 5×5×5 k-mesh): 39 s on 4 vCPUs (AMD EPYC).", "Together these used 4.4 vCPU-minutes."]}}